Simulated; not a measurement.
{"formula": "Zn8Se7S", "space_group": "F-43m", "property": "infrared spectrum", "method": {"name": "r²SCAN, from the harmonic vibrations at Γ and the Born charges", "program": "dft", "known_error": "In our tests of r²SCAN on 200 measured infrared and Raman lines of 41 crystals, half of the frequencies were within 1.6% and nine in ten within 7%, soft ones worst, but no intensity was compared with a measurement."}, "notes": ["By symmetry, the optical modes are 3A1 + 3E, seen in Raman spectra alone; 8T2, seen in both Raman and infrared spectra; and 4T1, seen in neither.", "Only a few kinds of bond are examined in naming a mode's motion, so it may also stretch others.", "The lines are at their harmonic, transverse frequencies. Stability away from Γ wasn't calculated. Intensities are areas, averaged over directions and for a mole of the formula as it's written. A relative one has the largest as 100, and is null where symmetry forbids the line. Only the main shares of the kinetic energy are given.", "The remaining notes are on the crystal's structure and ground state.", "The gap in r²SCAN is typically 20 to 30% too narrow, by our tests."], "values": {"infrared_active_lines": 8, "strongest_line_cm-1": 205, "its_intensity_km_per_mol": 1900, "total_intensity_km_per_mol": 3021, "highest_polar_longitudinal_frequency_cm-1": 290, "lines": [{"frequency_cm-1": 56, "symmetry": "T1", "relative_intensity": null, "raman_active": false, "kinetic_energy": "Zn 52%, Se 48%"}, {"frequency_cm-1": 56, "symmetry": "E", "relative_intensity": null, "raman_active": true, "kinetic_energy": "Zn 52%, Se 48%"}, {"frequency_cm-1": 58, "symmetry": "T2", "relative_intensity": 0, "raman_active": true, "kinetic_energy": "Zn 57%, Se 38%"}, {"frequency_cm-1": 73, "symmetry": "T1", "relative_intensity": null, "raman_active": false, "kinetic_energy": "Zn 63%, Se 37%"}, {"frequency_cm-1": 76, "symmetry": "T2", "relative_intensity": 0, "raman_active": true, "kinetic_energy": "Zn 70%, Se 25%"}, {"frequency_cm-1": 172, "symmetry": "A1", "relative_intensity": null, "raman_active": true, "kinetic_energy": "Zn 63%, Se 37%"}, {"frequency_cm-1": 177, "symmetry": "T2", "relative_intensity": 0, "raman_active": true, "kinetic_energy": "Zn 71%, Se 29%"}, {"frequency_cm-1": 200, "symmetry": "A1", "relative_intensity": null, "raman_active": true, "kinetic_energy": "Zn 99%"}, {"frequency_cm-1": 200, "symmetry": "E", "relative_intensity": null, "raman_active": true, "kinetic_energy": "Zn 92%", "motion": "stretches Zn–Se"}, {"frequency_cm-1": 200, "symmetry": "T2", "relative_intensity": 12, "raman_active": true, "kinetic_energy": "Se 88%"}, {"frequency_cm-1": 204, "symmetry": "T1", "relative_intensity": null, "raman_active": false, "kinetic_energy": "Se 56%, Zn 44%", "motion": "stretches Zn–Se"}, {"frequency_cm-1": 205, "symmetry": "T2", "relative_intensity": 100, "raman_active": true, "kinetic_energy": "Se 54%, Zn 46%", "motion": "stretches Zn–Se"}, {"frequency_cm-1": 210, "symmetry": "E", "relative_intensity": null, "raman_active": true, "kinetic_energy": "Zn 57%, Se 43%", "motion": "stretches Zn–Se"}, {"frequency_cm-1": 211, "symmetry": "T2", "relative_intensity": 18, "raman_active": true, "kinetic_energy": "Se 54%, Zn 46%", "motion": "stretches Zn–Se"}, {"frequency_cm-1": 215, "symmetry": "T1", "relative_intensity": null, "raman_active": false, "kinetic_energy": "Se 58%, Zn 42%", "motion": "stretches Zn–Se"}, {"frequency_cm-1": 216, "symmetry": "A1", "relative_intensity": null, "raman_active": true, "kinetic_energy": "Se 62%, Zn 38%", "motion": "stretches Zn–Se"}, {"frequency_cm-1": 218, "symmetry": "T2", "relative_intensity": 2, "raman_active": true, "kinetic_energy": "Se 60%, Zn 39%", "motion": "stretches Zn–Se"}, {"frequency_cm-1": 278, "symmetry": "T2", "relative_intensity": 27, "raman_active": true, "kinetic_energy": "S 86%", "motion": "stretches Zn–S"}]}, "structure": {"cell": {"a": 11.264}, "sites": [["Zn", "16e", 0.1252, 0.1252, 0.1252], ["Zn", "16e", 0.6216, 0.6216, 0.6216], ["Se", "4a", 0, 0, 0], ["Se", "24g", 0.5006, 0.25, 0.25], ["S", "4b", 0.5, 0.5, 0.5]], "relaxed_in": "r²SCAN", "starting_structure": "an ordered model of a disordered alloy, made by putting other elements into a structure from the Materials Project or the Crystallography Open Database and relaxing it with the learned potential PET-OMat"}, "ground_state": {"method": "r²SCAN", "program": "dft", "energy_above_hull_meV_per_atom": 5, "magnetic_order": "none"}, "notes_on_the_results": {"notes": ["The Born charges, as means over directions and each element's atoms, are 2.05 for Zn, −2.02 for Se and −2.25 for S. A flat surface's strongest phonon polariton, at which the permittivity is −1, lies at 238 cm⁻¹."]}, "run_times": {"this_property": ["r²SCAN DFPT Γ-point phonons, permittivity and Born charges with their ground state (16 atoms, 4×4×4 k-mesh, further k-points of its own for the field's response): 63 s on 16 vCPUs (AMD EPYC)."]}}